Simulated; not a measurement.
{"formula": "K5AuPoO2", "space_group": "P4/mmm", "property": "Bader charges", "method": {"name": "r²SCAN+rVV10, with Bader's analysis of the density", "program": "our DFT code", "known_error": "In our tests on over 100 crystals, our DFT code's and VASP's mean charges of an element differed by 0.01 e in the median, and by about 0.3 e at most, in perchlorates, where our DFT code's match a calculation with all the electrons."}, "notes": ["A Bader charge is not an oxidation state: in a salt it's usually smaller, and in an alloy it also counts how the atoms share the space.", "Our own script averages the atoms' charges, and gives any maximum of the density on a bond between two like atoms of a non-metal or metalloid to those atoms.", "The values leave out spin–orbit coupling.", "The remaining notes are on the crystal's structure and ground state.", "Nearly all the compounds of Po from which the hull is built are copies of like elements' compounds, so a missing competing phase is likelier than usual.", "Without spin–orbit coupling, the gap in r²SCAN+rVV10 of a compound of Pb, Bi or Po can be far wider than the real one, as it is in PbTe and Bi₂Te₃.", "With spin–orbit coupling a gap in r²SCAN+rVV10 is usually too narrow, so it needn't be nearer the real one than the gap without."], "values": {"mean_charges_e": {"K": 0.78, "Au": 0.01, "Po": -1.47, "O": -1.23}, "mean_basin_volumes_Å3": {"K": 22.4, "Au": 39.9, "Po": 64.8, "O": 17.1}}, "structure": {"cell": {"a": 5.38, "c": 9.227}, "sites": [["K", "1a", 0, 0, 0], ["K", "4i", 0, 0.5, 0.265], ["Au", "1b", 0, 0, 0.5], ["Po", "1c", 0.5, 0.5, 0], ["O", "2g", 0, 0, 0.2833]], "relaxed_in": "r²SCAN+rVV10", "starting_structure": "a guess, made by putting other elements into another crystal's structure, with its cell estimated from like compounds, by learned potentials and a fit to DFT's volumes"}, "ground_state": {"method": "r²SCAN+rVV10", "program": "our DFT code", "energy_above_hull_meV_per_atom": 0, "magnetic_order": "none"}, "notes_on_the_results": {"notes": ["The basins leave out 6% of the cell, where the density is under 0.001 electrons per bohr³."]}, "run_times": {"this_property": ["Our DFT code, r²SCAN+rVV10 single point with Bader charges (9 atoms, 150 k-points): 35 s on 4 vCPUs (Intel Xeon)."]}}